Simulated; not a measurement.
{"formula": "Pb2CdO2Cl2", "space_group": "C2/m", "property": "spin–orbit splittings at the band edges", "method": {"name": "r²SCAN with spin–orbit coupling", "program": "dft", "known_error": "In our tests on 11 semiconductors with no atom heavier than tellurium, r²SCAN's split-off energies were typically 5% under the measured ones (in Carrier and Wei, arXiv:cond-mat/0403409), while its gaps are usually too narrow, and its spin splittings have had only one test against measurement (Sakano et al., arXiv:1205.3005)."}, "notes": ["The bands, and so the gap, were made self-consistent with spin–orbit coupling, with no atom moved.", "The crystal has an inversion, which with time reversal keeps every level twofold, so no band's spins are split.", "Coordinates of k are in the reciprocal axes of the conventional cell.", "The remaining notes are on the crystal's structure and ground state.", "The gap in r²SCAN+rVV10 is typically 20 to 30% too narrow, by our tests.", "With spin–orbit coupling a gap in r²SCAN+rVV10 is usually too narrow, so it needn't be nearer the real one than the gap without."], "structure": {"cell": {"a": 12.288, "b": 3.807, "c": 7.677, "beta": 123.52}, "sites": [["Pb", "4i", 0.183, 0, 0.7587], ["Cd", "2a", 0, 0, 0], ["O", "4i", 0.1947, 0, 0.0688], ["Cl", "4i", 0.432, 0, 0.7014]], "relaxed_in": "r²SCAN+rVV10", "starting_structure": "a calculated one from the Materials Project"}, "values": {"r²SCAN_gap_without_the_coupling_eV": 2.77, "r²SCAN_gap_with_the_coupling_eV": 2.62, "valence_top_at": "zone-boundary point k = (1, 0, 0)", "conduction_bottom_at": "near k = (1.08, 0, −0.38)", "valence_spin_splitting_meV": 0, "valence_spin_splitting_coefficient_α_eV_Å": 0, "conduction_spin_splitting_meV": 0, "conduction_spin_splitting_coefficient_α_eV_Å": 0}, "ground_state": {"method": "r²SCAN+rVV10", "program": "dft", "energy_above_hull_meV_per_atom": 0, "magnetic_order": "none"}, "notes_on_the_results": {"notes": ["Without the coupling, neither edge is a threefold level that lies clear of the other bands, so no split-off energy is given."]}, "run_times": {"this_property": ["r²SCAN single point, 2 runs (7 atoms): 7 s (60 k-points) and 13 s (240 k-points) on 4 vCPUs (AMD EPYC).", "r²SCAN single point with band energies, 2 runs (7 atoms, 60 k-points): 7 s (bands at 18 k-points) and 14 s (bands at 112 k-points) on 4 vCPUs (AMD EPYC).", "r²SCAN+SOC single point with band energies (7 atoms, 60 k-points, with a search for the band edges over many further k-points): 9 s on 16 vCPUs (AMD EPYC).", "Together these used 5.1 vCPU-minutes."]}}